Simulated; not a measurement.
{"formula": "TlBa2YCu2O7", "space_group": "P4/mmm", "property": "magnetic ground state among collinear orders", "method": {"name": "r²SCAN+U (U = 3 eV on Cu)", "program": "dft", "known_error": "It can choose the wrong order, or give one to a crystal that really has none, and on three antiferromagnets of divalent Cu in our tests, r²SCAN with a U made the strongest coupling 1.3 to 1.9 times the measured one. Its competing phases and elements may have used one too. Put on one zero, their energies agreed within 0.13 meV per atom in nine of ten, but about one magnetic run in fifty ended in another state."}, "notes": ["The moments are spins alone, and a site's is that within a sphere whose radius is about 0.4 of its atom's shortest bond.", "The values with spin–orbit coupling rest on a further run, with no atom moved and the spins started along c. All the others leave it out.", "In our tests on ten oxides and oxychlorides of divalent Cu, the gap in r²SCAN with a U missed measured ones by 0.4 eV on average, and was from 1.0 too narrow to 0.4 too wide.", "Where Cu is beyond divalent, the gap and the moments can be false: r²SCAN with a U gave both to LaCuO₃, whose films are paramagnetic metals (Wang et al., arXiv:2504.07369, 2025)."], "caution": "Some of these results are doubtful; see the notes after them.", "values": {"magnetic_order": "antiferromagnetic", "kind_of_order_is_decided_in_this_method": true, "net_moment_μB_per_formula_unit": 0.0, "site_moments_μB": {"Cu": [0.58, -0.58]}, "with_spin_orbit": {"sizes_of_spin_moments_μB": {"Cu": 0.58}}, "without_it_on_the_same_k_points": {"sizes_of_spin_moments_μB": {"Cu": 0.58}}, "list_of_orders": [{"order": "the ground state's order (spins opposed in all of the Cu–Cu pairs at 3.23 Å, all at 3.85 Å and all at 9.33 Å)", "energy_meV_per_magnetic_atom": -169}, {"order": "spins opposed in all of the Cu–Cu pairs at 3.23 Å, all at 3.85 Å and none at 9.33 Å", "energy_meV_per_magnetic_atom": -169}, {"order": "spins opposed in none of the Cu–Cu pairs at 3.23 Å, all at 3.85 Å and all at 9.33 Å", "energy_meV_per_magnetic_atom": -164}, {"order": "spins opposed in none of the Cu–Cu pairs at 3.23 Å, all at 3.85 Å and none at 9.33 Å", "energy_meV_per_magnetic_atom": -164}, {"order": "parallel spins (0.4 μB on Cu)", "energy_meV_per_magnetic_atom": 0}]}, "structure": {"cell": {"a": 3.851, "c": 12.558}, "sites": [["Tl", "1a", 0, 0, 0], ["Ba", "2h", 0.5, 0.5, 0.2073], ["Y", "1d", 0.5, 0.5, 0.5], ["Cu", "2g", 0, 0, 0.3718], ["O", "1c", 0.5, 0.5, 0], ["O", "2g", 0, 0, 0.1651], ["O", "4i", 0, 0.5, 0.3865]], "relaxed_in": "r²SCAN+U (U = 3 eV on Cu)", "starting_structure": "a calculated one from the Materials Project"}, "measured": ["The measured magnetic order is antiferromagnetic, by neutron scattering (quoted by Tranquada, arXiv:cond-mat/0512115, 2005).", "The measured ordered moment of its Cu atoms is 0.52 μB, at a low temperature, by neutron scattering (quoted by Tranquada, arXiv:cond-mat/0512115, 2005).", "A real order can be non-collinear, or repeat over a longer distance than any of the few arrangements that are calculated.", "An ordered moment that is measured by neutrons includes the orbital part, and in an antiferromagnet is lowered by zero-point fluctuations of the spins, while a calculated one is the spin within a sphere."], "ground_state": {"method": "r²SCAN+U", "program": "dft", "energy_above_hull_meV_per_atom": 0}, "notes_on_the_results": {"notes": ["By their coarse meshes of k-points, the list's energies can be several meV off.", "Spins are opposed in all of the Cu–Cu pairs at 3.22 Å and in all at 3.85 Å. The spins form (112) layers 1.3 Å apart, two up and two down. The pairs that O bridges at over 140° are Cu–O–Cu at 3.85 Å (169°), all opposed.", "This is the lowest state found from 13 collinear starts. The list's distances and energies, per Cu, are from rougher runs with fewer k-points, on the structure relaxed from parallel spins. With the two compared states relaxed and with the full k-points, this state lies 169 meV per Cu below parallel spins. The list leaves out further states, from −78 up. In the list, the state at 0 is a metal.", "The electrons with a U may settle in several states, and this is the lowest that a search found in this cell."]}}